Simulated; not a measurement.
{"formula": "TiFe2Al5", "space_group": "I4/mmm", "property": "relaxed structure and formation energy", "method": {"name": "r²SCAN", "program": "dft", "known_error": "On magnetic metals in our tests, it missed measured formation enthalpies by 0.08 eV per atom and volumes by 2% on average. Its competing phases and elements may have used one too. Put on one zero, their energies agreed within 0.13 meV per atom in nine of ten, but about one magnetic run in fifty ended in another state."}, "notes": ["A learned potential took the relaxation's first steps, and DFT finished it. No distortion of lower symmetry was looked for, except any that an order of spins or orbitals brings, so the crystal may be unstable against one.", "The hull is built from a list of measured and predicted phases of these elements, in the same method. Most of those were relaxed by a learned potential and then loosely by DFT, which in a few left the potential's cell as it was.", "In our tests the cohesive energies of 22 transition metals missed by 0.4 eV per atom on average, and a compound carries its elements' errors in proportion.", "The states at the Fermi level are averaged over about 0.1 eV.", "A label such as Al1 counts that element's sites, in the structure's order.", "The formation energy is relative to ω-Ti (lower in r²SCAN than its usual form), ferromagnetic bcc Fe and fcc Al.", "Our list of phases has no other structure of this formula, so none was compared.", "r²SCAN puts the magnetic metals Cr, Fe and Co too low in energy beside many of their compounds, so one that has been made can seem unstable, most of all where that element is among its competing phases. In our tests, the formation energies of CoSb, Co₂P, Zr₂Co, HfCo₂, FeGe, FeSi and Cr₃Si lay about 0.1 to 0.2 eV per atom above measured ones, but those of Pt's alloys with Cr or Fe (CrPt₃, FePt, FePt₃ and Fe₃Pt) lay about as far below.", "r²SCAN can give a metal moments that are too large, or that the real one lacks, and can choose the wrong order."], "structure": {"cell": {"a": 3.843, "c": 15.294}, "sites": [["Ti", "2a", 0, 0, 0], ["Fe", "4e", 0, 0, 0.2471], ["Al", "2b", 0, 0, 0.5], ["Al", "8g", 0, 0.5, 0.1352]], "relaxed_in": "r²SCAN", "before_relaxation": {"source": "a calculated one from the Alexandria database", "space_group": "I4/mmm", "cell": {"a": 3.92, "c": 14.614}, "sites": [["Ti", "2a", 0, 0, 0], ["Fe", "4e", 0, 0, 0.2435], ["Al", "2b", 0, 0, 0.5], ["Al", "8g", 0, 0.5, 0.144]]}}, "values": {"formation_energy_eV_per_atom": -0.324, "energy_above_hull_meV_per_atom": 22, "cohesive_energy_eV_per_atom": 4.32, "band_gap_eV": 0.0, "states_at_fermi_level_per_eV_per_atom": 0.47, "unenhanced_sommerfeld_coefficient_mJ_per_K2_per_mol_of_atoms": 1.11, "density_g_per_cm3": 4.33, "volume_Å3_per_atom": 14.12, "magnetic_order": "ferromagnetic", "kind_of_order_is_decided_in_this_method": true, "net_moment_μB_per_formula_unit": 4.46, "dimensions_of_bonding": 3, "is_polar": false, "nearest_neighbours_Å": {"Fe–Al": 2.57, "Ti–Al": 2.72}, "neighbours": {"Ti": "12 Al (4 at 2.72 and 8 at 2.82 Å) [cuboctahedron]", "Fe": "8 Al (4 at 2.57 and 4 at 2.63 Å) and 4 Fe at 2.72 Å [cuboctahedron]", "Al1": "4 Ti at 2.72 Å and 8 Al at 2.82 Å [cuboctahedron]", "Al2": "4 Fe (2 at 2.57 and 2 at 2.63 Å), 6 Al (4 at 2.72 and 2 at 2.82 Å) and 2 Ti at 2.82 Å [cuboctahedron]"}, "shortest_distances_of_other_pairs_Å": {"Ti–Fe": 3.78, "Ti–Ti": 3.84}, "lowest_mixture_of_other_formulas": [{"formula": "TiFe4Al8", "space_group": "I4/mmm", "share_of_atoms": 0.542, "formation_energy_eV_per_atom": -0.315, "structure_is_by_analogy": true}, {"formula": "TiAl3", "space_group": "I4/mmm", "share_of_atoms": 0.278, "formation_energy_eV_per_atom": -0.44}, {"formula": "TiFe6Al6", "space_group": "Immm", "share_of_atoms": 0.181, "formation_energy_eV_per_atom": -0.294, "structure_is_by_analogy": true}], "energy_above_that_mixture_meV_per_atom": 22}, "notes_on_the_results": {"notes": ["The relaxed crystal is itself among the listed phases, one from Alexandria."]}, "run_times": {"relaxation_and_ground_state": ["The learned potential PET-OMat, first guess at the structure, which DFT may not use (8 atoms): 8 s on 4 vCPUs (Intel Xeon).", "r²SCAN single point, 12 runs: from 5 s (8 atoms, 392 k-points, spin-polarised, light settings) to 31 s (16 atoms, 576 k-points, spin-polarised) on 4 vCPUs, summing to 2.4 min.", "r²SCAN single point, 6 runs (spin-polarised): from 7 s (8 atoms, 1,152 k-points) to 11 s (16 atoms, 400 k-points) on 16 vCPUs, summing to 54 s.", "r²SCAN single point, 4 runs (32 atoms, spin-polarised): from 3 s (128 k-points, light settings) to 4 s (288 k-points) on one H100 GPU, summing to 14 s.", "r²SCAN relaxation, 2 runs (8 atoms, 400 k-points, spin-polarised): 7 s (2 steps) and 48 s (9 steps) on 4 vCPUs.", "r²SCAN relaxation, 3 runs (16 atoms, spin-polarised): from 12 s (200 k-points, 7 steps) to 25 s (576 k-points, 5 steps) on 16 vCPUs, summing to 51 s.", "r²SCAN relaxation (32 atoms, 96 k-points, spin-polarised, 7 steps): 5 s on one H100 GPU.", "r²SCAN single point with band energies (8 atoms, 1,152 k-points, bands at 172 k-points, spin-polarised): 30 s on 4 vCPUs (Intel Xeon 6975P-C).", "Together these used 44 vCPU-minutes and 19 s of an H100."]}}